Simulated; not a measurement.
{"series": "2 F, at the vacancy that O137 leaves in a stack of orthorhombic HfO₂(100) on amorphous SiO₂, and in stacks of the same bonding, by the share of Zr among Hf and Zr", "what_changes": "the share of Zr among Hf and Zr", "about": "These values are gathered from the members' own records, and the series may have further members that aren't given here. A pair of members is compared in the methods that have both. The methods disagree on it if two put it in opposite orders, each by more than any stated margin, and it's otherwise too close to tell if one is within that margin. Signs are counted likewise. A percentage is null where the mean size is within the margin. Agreement between methods doesn't show that they're right.", "quantities": [{"quantity": "the binding energy against the free atoms or radicals, in eV, with the Fermi level at mid-gap in the material that each member names", "methods_and_checks": [{"for": ["0%: a vacancy of O, with orthorhombic HfO₂"], "about": "Plane-wave PAW DFT, with waves that fade out about a cutoff of 510 eV and end at 561, the one k-point (¼, ¼, ¼) and 0.01 eV of Gaussian smearing. The meta-GGA r²SCAN and the screened hybrid HSE06 each relaxed all the atoms, at a fixed lattice. The learned potential PET-MAD proposed the forms. Each defect is in its lowest held charge, and a group such as OH is whole unless a note says otherwise. A layer's band edges are calculated apart, in the same functional on a k-mesh, and lined up by the potential at its inner atoms. They are the bulk material's, and lack a thin layer's confinement, though a monolayer's are those of the lone sheet. A crystal's have r²SCAN's shift from spin–orbit coupling, which nothing else has, and a glass's lie in the tails of its bands. Against 10 measured activation energies of H₂'s reaction with dangling bonds and of the H's loss, with zero-point terms, HSE06 was 0.35 eV off on average (16% of their size). That missed our marks, but beat predicting no change between like cases. The others' mean misses were: HISS 0.36 eV (17%), r²SCAN 0.39 eV (18%). At the Si and Ge of a channel, its barriers counted from H₂ in the gas were on average 0.33 eV too low (21%), and its energies to free an H atom 0.48 eV too high (18%). Some of the measured barriers count from H₂ dissolved in the oxide, which could move that first error by 0.1 eV (6%) either way. Those are all in Si, SiGe, SiC or SiO₂, and no other material's, passivant's or step's energy was checked. r²SCAN's anharmonic X–H stretches were on average 2.6% from 12 measured ones, some of them on free surfaces. That failed our check, as it did no better between like cases than predicting no change. Against 10 measured levels of dangling bonds at Si and SiC under SiO₂, HSE06 was 0.58 eV off on average (28% of the gap). That failed our check, as it did no better between like cases than predicting no change. On Si its +1/0 levels were on average 0.31 eV too low (28%), and its 0/−1 levels 0.13 eV too high (12%). On SiC those of a C adatom over a second-layer C, which may not be the measured centre, were 2.01 eV too high (62%). Against 46 measured levels of main-group defects in bulk crystals, placed in the middle of such stacks' channels, HSE06 gave a value for 43, and was 0.13 eV off on average (7% of the gap). That missed our marks, but beat predicting no change between like cases. Against 24 measured levels of transition metals placed likewise, HSE06 was 0.18 eV off on average (13% of the gap). That passed our check. Against 9 measured levels in insulators, which are less surely assigned, HSE06 gave a value for 7, and was 0.54 eV off on average (8% of the insulator's calculated gap), mostly too low. That missed our marks, but beat predicting no change between like cases. Against 36 measured valence offsets at insulators, HSE06 was 0.73 eV off on average (36% of their size), mostly too low. That missed our marks, but beat predicting no change between like cases. HSE06's isotropic hyperfine couplings were a median of 22% from 9 measured ones. That missed our marks, but beat predicting no change between like cases. For orthorhombic HfO₂(100) on amorphous SiO₂, the HSE06 barrier for holes from orthorhombic HfO₂ into amorphous SiO₂, as a mean over its interfaces, is 0.52 eV (52%) under the median of 2 laboratories' measurements."}, {"for": ["50%: a vacancy of O, with orthorhombic Hf₀.₅Zr₀.₅O₂"], "about": "Plane-wave PAW DFT, with waves that fade out about a cutoff of 510 eV and end at 561, the one k-point (¼, ¼, ¼) and 0.01 eV of Gaussian smearing. The meta-GGA r²SCAN and the screened hybrid HSE06 each relaxed all the atoms, at a fixed lattice. The learned potential PET-MAD proposed the forms. Each defect is in its lowest held charge, and a group such as OH is whole unless a note says otherwise. A layer's band edges are calculated apart, in the same functional on a k-mesh, and lined up by the potential at its inner atoms. They are the bulk material's, and lack a thin layer's confinement, though a monolayer's are those of the lone sheet. A crystal's have r²SCAN's shift from spin–orbit coupling, which nothing else has, and a glass's lie in the tails of its bands. Against 10 measured activation energies of H₂'s reaction with dangling bonds and of the H's loss, with zero-point terms, HSE06 was 0.35 eV off on average (16% of their size). That missed our marks, but beat predicting no change between like cases. The others' mean misses were: HISS 0.36 eV (17%), r²SCAN 0.39 eV (18%). At the Si and Ge of a channel, its barriers counted from H₂ in the gas were on average 0.33 eV too low (21%), and its energies to free an H atom 0.48 eV too high (18%). Some of the measured barriers count from H₂ dissolved in the oxide, which could move that first error by 0.1 eV (6%) either way. Those are all in Si, SiGe, SiC or SiO₂, and no other material's, passivant's or step's energy was checked. r²SCAN's anharmonic X–H stretches were on average 2.6% from 12 measured ones, some of them on free surfaces. That failed our check, as it did no better between like cases than predicting no change. Against 10 measured levels of dangling bonds at Si and SiC under SiO₂, HSE06 was 0.58 eV off on average (28% of the gap). That failed our check, as it did no better between like cases than predicting no change. On Si its +1/0 levels were on average 0.31 eV too low (28%), and its 0/−1 levels 0.13 eV too high (12%). On SiC those of a C adatom over a second-layer C, which may not be the measured centre, were 2.01 eV too high (62%). Against 46 measured levels of main-group defects in bulk crystals, placed in the middle of such stacks' channels, HSE06 gave a value for 43, and was 0.13 eV off on average (7% of the gap). That missed our marks, but beat predicting no change between like cases. Against 24 measured levels of transition metals placed likewise, HSE06 was 0.18 eV off on average (13% of the gap). That passed our check. Against 9 measured levels in insulators, which are less surely assigned, HSE06 gave a value for 7, and was 0.54 eV off on average (8% of the insulator's calculated gap), mostly too low. That missed our marks, but beat predicting no change between like cases. Against 36 measured valence offsets at insulators, HSE06 was 0.73 eV off on average (36% of their size), mostly too low. That missed our marks, but beat predicting no change between like cases. HSE06's isotropic hyperfine couplings were a median of 22% from 9 measured ones. That missed our marks, but beat predicting no change between like cases."}], "members": [{"member": "0%: a vacancy of O, with orthorhombic HfO₂", "note": "At mid-gap HSE06 has the charge +2 when bare, and 0 with the passivant. With the passivant: In HSE06 these atoms have left their sites in the clean stack, by up to 2.0 Å: in charge +2, O225; in charge +1 and 0, O205. The energies and levels of such a charge include that rearrangement. With the passivant: In HSE06's charge +2 the stack's own anions have bonded to each other (O225–O243), which takes two holes. A level that makes such a bond may be the stack's own, and the search reaches it beside only some defects.", "HSE06": 8.56, "HISS": 8.4, "r²SCAN": 9.66}, {"member": "50%: a vacancy of O, with orthorhombic Hf₀.₅Zr₀.₅O₂", "note": "At mid-gap HSE06 has the charge +2 when bare, and 0 with the passivant. ", "HSE06": 7.69, "HISS": 7.64, "r²SCAN": 8.78}], "agreement": {"margin": 0.05, "all methods": {"on_each_member's_sign": {"agree": 2, "disagree": 0}, "on_each_pair's_order": {"agree": 1, "disagree": 0}}, "HISS against HSE06": {"on_each_member's_sign": {"agree": 2, "disagree": 0}, "on_each_pair's_order": {"agree": 1, "disagree": 0}, "mean_difference": -0.105, "mean_absolute_difference_as_percent_of_the_mean_size": 1.3, "mean_absolute_difference_in_changes_between_members_as_percent_of_their_mean_size": 12.6}, "r²SCAN against HSE06": {"on_each_member's_sign": {"agree": 2, "disagree": 0}, "on_each_pair's_order": {"agree": 1, "disagree": 0}, "mean_difference": 1.09, "mean_absolute_difference_as_percent_of_the_mean_size": 13.5, "mean_absolute_difference_in_changes_between_members_as_percent_of_their_mean_size": 1.1}}}, {"quantity": "the energy that passivation takes up, in eV, with atoms exchanged with their elements and the Fermi level at mid-gap in the material that each member names", "methods_and_checks": [{"for": ["0%: a vacancy of O, with orthorhombic HfO₂"], "about": "Plane-wave PAW DFT, with waves that fade out about a cutoff of 510 eV and end at 561, the one k-point (¼, ¼, ¼) and 0.01 eV of Gaussian smearing. The meta-GGA r²SCAN and the screened hybrid HSE06 each relaxed all the atoms, at a fixed lattice. The learned potential PET-MAD proposed the forms. Each defect is in its lowest held charge, and a group such as OH is whole unless a note says otherwise. A layer's band edges are calculated apart, in the same functional on a k-mesh, and lined up by the potential at its inner atoms. They are the bulk material's, and lack a thin layer's confinement, though a monolayer's are those of the lone sheet. A crystal's have r²SCAN's shift from spin–orbit coupling, which nothing else has, and a glass's lie in the tails of its bands. Against 10 measured activation energies of H₂'s reaction with dangling bonds and of the H's loss, with zero-point terms, HSE06 was 0.35 eV off on average (16% of their size). That missed our marks, but beat predicting no change between like cases. The others' mean misses were: HISS 0.36 eV (17%), r²SCAN 0.39 eV (18%). At the Si and Ge of a channel, its barriers counted from H₂ in the gas were on average 0.33 eV too low (21%), and its energies to free an H atom 0.48 eV too high (18%). Some of the measured barriers count from H₂ dissolved in the oxide, which could move that first error by 0.1 eV (6%) either way. Those are all in Si, SiGe, SiC or SiO₂, and no other material's, passivant's or step's energy was checked. r²SCAN's anharmonic X–H stretches were on average 2.6% from 12 measured ones, some of them on free surfaces. That failed our check, as it did no better between like cases than predicting no change. Against 10 measured levels of dangling bonds at Si and SiC under SiO₂, HSE06 was 0.58 eV off on average (28% of the gap). That failed our check, as it did no better between like cases than predicting no change. On Si its +1/0 levels were on average 0.31 eV too low (28%), and its 0/−1 levels 0.13 eV too high (12%). On SiC those of a C adatom over a second-layer C, which may not be the measured centre, were 2.01 eV too high (62%). Against 46 measured levels of main-group defects in bulk crystals, placed in the middle of such stacks' channels, HSE06 gave a value for 43, and was 0.13 eV off on average (7% of the gap). That missed our marks, but beat predicting no change between like cases. Against 24 measured levels of transition metals placed likewise, HSE06 was 0.18 eV off on average (13% of the gap). That passed our check. Against 9 measured levels in insulators, which are less surely assigned, HSE06 gave a value for 7, and was 0.54 eV off on average (8% of the insulator's calculated gap), mostly too low. That missed our marks, but beat predicting no change between like cases. Against 36 measured valence offsets at insulators, HSE06 was 0.73 eV off on average (36% of their size), mostly too low. That missed our marks, but beat predicting no change between like cases. HSE06's isotropic hyperfine couplings were a median of 22% from 9 measured ones. That missed our marks, but beat predicting no change between like cases. For orthorhombic HfO₂(100) on amorphous SiO₂, the HSE06 barrier for holes from orthorhombic HfO₂ into amorphous SiO₂, as a mean over its interfaces, is 0.52 eV (52%) under the median of 2 laboratories' measurements."}, {"for": ["50%: a vacancy of O, with orthorhombic Hf₀.₅Zr₀.₅O₂"], "about": "Plane-wave PAW DFT, with waves that fade out about a cutoff of 510 eV and end at 561, the one k-point (¼, ¼, ¼) and 0.01 eV of Gaussian smearing. The meta-GGA r²SCAN and the screened hybrid HSE06 each relaxed all the atoms, at a fixed lattice. The learned potential PET-MAD proposed the forms. Each defect is in its lowest held charge, and a group such as OH is whole unless a note says otherwise. A layer's band edges are calculated apart, in the same functional on a k-mesh, and lined up by the potential at its inner atoms. They are the bulk material's, and lack a thin layer's confinement, though a monolayer's are those of the lone sheet. A crystal's have r²SCAN's shift from spin–orbit coupling, which nothing else has, and a glass's lie in the tails of its bands. Against 10 measured activation energies of H₂'s reaction with dangling bonds and of the H's loss, with zero-point terms, HSE06 was 0.35 eV off on average (16% of their size). That missed our marks, but beat predicting no change between like cases. The others' mean misses were: HISS 0.36 eV (17%), r²SCAN 0.39 eV (18%). At the Si and Ge of a channel, its barriers counted from H₂ in the gas were on average 0.33 eV too low (21%), and its energies to free an H atom 0.48 eV too high (18%). Some of the measured barriers count from H₂ dissolved in the oxide, which could move that first error by 0.1 eV (6%) either way. Those are all in Si, SiGe, SiC or SiO₂, and no other material's, passivant's or step's energy was checked. r²SCAN's anharmonic X–H stretches were on average 2.6% from 12 measured ones, some of them on free surfaces. That failed our check, as it did no better between like cases than predicting no change. Against 10 measured levels of dangling bonds at Si and SiC under SiO₂, HSE06 was 0.58 eV off on average (28% of the gap). That failed our check, as it did no better between like cases than predicting no change. On Si its +1/0 levels were on average 0.31 eV too low (28%), and its 0/−1 levels 0.13 eV too high (12%). On SiC those of a C adatom over a second-layer C, which may not be the measured centre, were 2.01 eV too high (62%). Against 46 measured levels of main-group defects in bulk crystals, placed in the middle of such stacks' channels, HSE06 gave a value for 43, and was 0.13 eV off on average (7% of the gap). That missed our marks, but beat predicting no change between like cases. Against 24 measured levels of transition metals placed likewise, HSE06 was 0.18 eV off on average (13% of the gap). That passed our check. Against 9 measured levels in insulators, which are less surely assigned, HSE06 gave a value for 7, and was 0.54 eV off on average (8% of the insulator's calculated gap), mostly too low. That missed our marks, but beat predicting no change between like cases. Against 36 measured valence offsets at insulators, HSE06 was 0.73 eV off on average (36% of their size), mostly too low. That missed our marks, but beat predicting no change between like cases. HSE06's isotropic hyperfine couplings were a median of 22% from 9 measured ones. That missed our marks, but beat predicting no change between like cases."}], "members": [{"member": "0%: a vacancy of O, with orthorhombic HfO₂", "note": "At mid-gap HSE06 has the charge +2 when bare, and 0 with the passivant. With the passivant: In HSE06 these atoms have left their sites in the clean stack, by up to 2.0 Å: in charge +2, O225; in charge +1 and 0, O205. The energies and levels of such a charge include that rearrangement. With the passivant: In HSE06's charge +2 the stack's own anions have bonded to each other (O225–O243), which takes two holes. A level that makes such a bond may be the stack's own, and the search reaches it beside only some defects.", "HSE06": -7.01, "HISS": -7.1, "r²SCAN": -7.95}, {"member": "50%: a vacancy of O, with orthorhombic Hf₀.₅Zr₀.₅O₂", "note": "At mid-gap HSE06 has the charge +2 when bare, and 0 with the passivant. ", "HSE06": -6.14, "HISS": -6.34, "r²SCAN": -7.07}], "agreement": {"margin": 0.05, "all methods": {"on_each_member's_sign": {"agree": 2, "disagree": 0}, "on_each_pair's_order": {"agree": 1, "disagree": 0}}, "HISS against HSE06": {"on_each_member's_sign": {"agree": 2, "disagree": 0}, "on_each_pair's_order": {"agree": 1, "disagree": 0}, "mean_difference": -0.145, "mean_absolute_difference_as_percent_of_the_mean_size": 2.2, "mean_absolute_difference_in_changes_between_members_as_percent_of_their_mean_size": 12.6}, "r²SCAN against HSE06": {"on_each_member's_sign": {"agree": 2, "disagree": 0}, "on_each_pair's_order": {"agree": 1, "disagree": 0}, "mean_difference": -0.935, "mean_absolute_difference_as_percent_of_the_mean_size": 14.2, "mean_absolute_difference_in_changes_between_members_as_percent_of_their_mean_size": 1.1}}}]}